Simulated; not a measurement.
{"formula": "Rb2TlRhCl6", "space_group": "Fm-3m", "property": "band gap", "method": {"name": "HSE06, without phonons or spin–orbit coupling, but for the values that name the coupling", "program": "dft", "known_error": "In our tests on 13 compounds of Ru, Rh or Os without moments, to which it gave under 2.3 eV, HSE06's gap was always wider than the measured one, by 0.35 eV on average."}, "notes": ["The change that spin–orbit coupling makes to the gap is from HSE06 made self-consistent with it.", "In our tests on five halides of Tl or Pb, HSE06's gap with the coupling was 0.4 to 1.0 eV narrower than the measured one.", "Coordinates of k are in the reciprocal axes of the conventional cell."], "structure": {"cell": {"a": 10.465}, "sites": [["Rb", "8c", 0.25, 0.25, 0.25], ["Tl", "4a", 0, 0, 0], ["Rh", "4b", 0.5, 0.5, 0.5], ["Cl", "24e", 0.2758, 0, 0]], "relaxed_in": "r²SCAN+rVV10", "starting_structure": "a calculated one from the Alexandria database"}, "values": {"band_gap_eV": 2.44, "gap_type": "direct", "valence_top_at": "L", "conduction_bottom_at": "L", "least_direct_gap_eV": 2.44, "band_gap_with_spin_orbit_eV": 2.31, "least_direct_gap_with_spin_orbit_eV": 2.31}, "ground_state": {"method": "r²SCAN+rVV10", "program": "dft", "energy_above_hull_meV_per_atom": 29, "band_gap_eV": 1.86, "band_gap_with_spin_orbit_eV": 1.69, "magnetic_order": "none"}, "notes_on_the_results": {"notes": ["The conduction bands are as low at a point near k = (0.5, 0.5, 0.06), to within 0.01 eV."]}, "run_times": {"this_property": ["HSE06 single point with band energies, 2 runs (10 atoms): 18 s (3×3×3 k-mesh, bands at 4 k-points) and 19 s (16 k-points, bands at 2 k-points) on 16 vCPUs (Intel Xeon).", "HSE06+SOC single point with band energies (10 atoms, 16 k-points, bands at 2 k-points): 57 s on 16 vCPUs (Intel Xeon).", "Together these used 25 vCPU-minutes."]}}